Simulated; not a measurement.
{"formula": "IrO2", "space_group": "P4_2/mnm", "property": "surface energy and work function", "of": {"face": "(1 0 0)", "termination": "O, with Ir at 0.86 Å beneath it as cut"}, "method": {"name": "r²SCAN on a slab", "program": "dft", "known_error": "In our r²SCAN tests, work functions were 0.2 eV too low on average and up to 0.7 (37 faces of 16 crystals), and five elements' mean surface energies within 21% of measurement; compounds' are untested."}, "notes": ["The surface stress is rough: in our test on one face of a metal, it went from 0.8 to 1.9 N/m with the mesh and the thickness.", "The cut breaks 14.1 Ir–O (1.96 Å) bonds per nm², for the two new faces together.", "The slab is bare and stoichiometric. A learned potential (PET-OMat) chose its cut and starting positions, from which r²SCAN relaxed it. A reconstruction may have been missed, and no other thickness was tried.", "The values leave out spin–orbit coupling."], "values": {"surface_energy_J_per_m2": 2.39, "work_function_eV": 6.15, "tensile_surface_stress_averaged_over_directions_N_per_m": 2.4, "outer_atoms_move_out_from_slab_middle_A": {"O": 0.06}}, "structure": {"cell": {"a": 4.487, "c": 3.162}, "sites": [["Ir", "2a", 0, 0, 0], ["O", "4f", 0.3086, 0.3086, 0]], "relaxed_in": "r²SCAN", "starting_structure": "a measured one from the Crystallography Open Database", "slab": {"atoms": 18, "thickness_A": 13.5, "surface_cell": {"a": 3.16, "b": 4.49, "gamma": 90.0}}}, "ground_state": {"method": "r²SCAN", "program": "dft", "energy_above_hull_meV_per_atom": 0, "magnetic_order": "none"}, "run_times": {"this_property": ["The learned potential PET-OMat, first guess at the structure, which DFT may not use (6 atoms): 11 s on 4 vCPUs (AMD EPYC).", "The learned potential PET-OMat, screening and relaxations of candidate slabs, 3 runs (at most 112 atoms): from 48 s (1 face) to 2.8 min (13 faces) on 16 vCPUs, summing to 4.5 min.", "r²SCAN relaxation in a fixed cell, 3 runs (cell with vacuum): from 62 s (30 atoms, 72 k-points, 4 steps) to 2.3 min (18 atoms, 108 k-points, 8 steps) on 16 vCPUs, summing to 5.3 min.", "r²SCAN single point, 3 runs (cell with vacuum): from 27 s (30 atoms, 130 k-points) to 57 s (30 atoms, 162 k-points) on 16 vCPUs, summing to 1.9 min.", "r²SCAN single point, 3 runs (6 atoms): from 13 s (3,510 k-points) to 28 s (3,380 k-points) on 4 vCPUs (AMD EPYC), summing to 65 s.", "Together these used 3.2 vCPU-hours.", "These runs were for 3 cuts of its faces together."]}}